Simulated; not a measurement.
{"formula": "Ac2N2Se", "space_group": "C2/c", "property": "relaxed structure and formation energy", "method": {"name": "r²SCAN", "program": "dft", "known_error": "On compounds other than oxides and halides in our tests, it missed measured formation enthalpies by 0.06 eV per atom and volumes by 1.6% on average."}, "notes": ["A learned potential took the relaxation's first steps, and DFT finished it. No distortion of lower symmetry was looked for, except any that an order of spins or orbitals brings, so the crystal may be unstable against one.", "The values with spin–orbit coupling rest on a further run, with no atom moved. All the others leave it out.", "The hull is built from a list of measured and predicted phases of these elements, in the same method. Most of those were relaxed by a learned potential and then loosely by DFT, which in a few left the potential's cell as it was.", "The formation energy is relative to fcc Ac, N₂ molecules and trigonal Se.", "Our list of phases has no other structure of this formula, so none was compared.", "Actinium has no stable isotope, so this crystal is radioactive."], "values": {"formation_energy_eV_per_atom": -1.625, "energy_above_hull_meV_per_atom": 0, "cohesive_energy_eV_per_atom": 5.46, "band_gap_eV": 0.97, "gap_is_direct": false, "least_direct_gap_eV": 1.26, "density_g_per_cm3": 8.42, "volume_Å3_per_atom": 22.14, "magnetic_order": "none", "formation_energy_with_spin_orbit_eV_per_atom": -1.617, "band_gap_with_spin_orbit_eV": 0.98, "least_direct_gap_with_spin_orbit_eV": 1.26, "dimensions_of_bonding": 3, "is_polar": false, "nearest_neighbours_Å": {"N–N": 1.41, "Ac–N": 2.38, "Ac–Se": 3.2}, "neighbours": {"Ac": "5 N (1 at 2.38 and 4 at 2.69 to 2.97 Å) and 3 Se (1 at 3.20, 1 at 3.24 and 1 at 3.27 Å)", "N": "1 N at 1.41 Å and 5 Ac (1 at 2.38 and 4 at 2.69 to 2.97 Å)", "Se": "6 Ac (2 at 3.20, 2 at 3.24 and 2 at 3.27 Å)"}, "shortest_distances_of_other_pairs_Å": {"Ac–Ac": 3.8}, "lowest_mixture_of_other_formulas": [{"formula": "Ac4N2Se3", "space_group": "C2/c", "share_of_atoms": 0.6, "formation_energy_eV_per_atom": -2.055, "structure_is_by_analogy": true}, {"formula": "AcN2", "space_group": "C2/c", "share_of_atoms": 0.4, "formation_energy_eV_per_atom": -0.937, "structure_is_from": "Alexandria"}], "energy_above_that_mixture_meV_per_atom": -18}, "structure": {"cell": {"a": 14.716, "b": 4.397, "c": 6.964, "beta": 100.77}, "sites": [["Ac", "8f", 0.1469, 0.2141, 0.1486], ["N", "8f", 0.2228, 0.3665, 0.5293], ["Se", "4e", 0, 0.7193, 0.25]], "relaxed_in": "r²SCAN", "before_relaxation": {"source": "a calculated one from the Open Quantum Materials Database", "space_group": "C2/c", "cell": {"a": 14.625, "b": 4.399, "c": 6.942, "beta": 100.7}, "sites": [["Ac", "8f", 0.1462, 0.2152, 0.1478], ["N", "8f", 0.2227, 0.3661, 0.5291], ["Se", "4e", 0, 0.7191, 0.25]]}}, "notes_on_the_results": {"notes": ["Through its 5 N and 3 Se, Ac shares faces with 4 Ac, edges with 10 Ac, and corners with 3 Ac.", "No moments survive from a start with parallel spins.", "The band gap is indirect, from a point near k = (0.92, 0.43, −0.03) to the zone-boundary point k = (1, 0, 0). The least direct gap lies at the zone-boundary point k = (0.5, 0.5, −0.5). Here k is in the reciprocal axes of the conventional cell.", "At its size, the gap in r²SCAN is typically 20 to 40% too narrow, by our tests, and can be under half the real one."]}, "run_times": {"relaxation_and_ground_state": ["The learned potential PET-MAD, first guess at the structure, which DFT may not use (10 atoms): 11 s on 4 vCPUs (Intel Xeon).", "r²SCAN single point, 4 runs (10 atoms): from 18 s (72 k-points) to 47 s (192 k-points) on 4 vCPUs (Intel Xeon), summing to 2.5 min.", "r²SCAN relaxation (10 atoms, 80 k-points, 8 steps): 55 s on 16 vCPUs (Intel Xeon).", "r²SCAN single point with band energies (10 atoms, 120 k-points, bands at 169 k-points): 26 s on 16 vCPUs (Intel Xeon).", "r²SCAN single point with band energies, 3 runs (10 atoms, 120 k-points): from 31 s (bands at 15 k-points) to 39 s (bands at 36 k-points) on 4 vCPUs (Intel Xeon), summing to 1.7 min.", "r²SCAN+SOC single point with band energies (10 atoms, 72 k-points, bands at 10 k-points): 38 s on 16 vCPUs (Intel Xeon).", "Together these used 49 vCPU-minutes."]}}